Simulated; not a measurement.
{"formula": "ScPd2Au2", "space_group": "C2/m", "property": "Bader charges", "method": {"name": "r²SCAN, with Bader's analysis of the density", "program": "our DFT code", "known_error": "In our tests on over 100 crystals, our DFT code's and VASP's mean charges of an element differed by 0.01 e in the median, and by about 0.3 e at most, in perchlorates, where our DFT code's match a calculation with all the electrons."}, "notes": ["Sites are numbered by element in the order of the structure's list, and are given only where an element's atoms differ by 0.05 e or more.", "A Bader charge is not an oxidation state: in a salt it's usually smaller, and in an alloy it also counts how the atoms share the space.", "Our own script averages the atoms' charges, and gives any maximum of the density on a bond between two like atoms of a non-metal or metalloid to those atoms.", "Electrons between the atoms, as in an electride, count as an atom's unless the density has a maximum there.", "The values leave out spin–orbit coupling."], "values": {"mean_charges_e": {"Sc": 1.71, "Pd": -0.35, "Au": -0.51}, "charges_of_unlike_sites_e": {"Pd1": -0.38, "Pd2": -0.31, "Au1": -0.55, "Au2": -0.47}, "mean_basin_volumes_Å3": {"Sc": 10.0, "Pd": 17.3, "Au": 19.6}}, "structure": {"cell": {"a": 9.151, "b": 4.012, "c": 9.123, "beta": 90.39}, "sites": [["Sc", "4i", 0.2433, 0, 0.2446], ["Pd", "4i", 0.3518, 0, 0.9482], ["Pd", "4i", 0.4516, 0, 0.6512], ["Au", "4i", 0.0544, 0, 0.8527], ["Au", "4i", 0.1492, 0, 0.5492]], "relaxed_in": "r²SCAN", "starting_structure": "a calculated one from the Alexandria database"}, "ground_state": {"method": "r²SCAN", "program": "our DFT code", "energy_above_hull_meV_per_atom": 49, "magnetic_order": "none"}, "run_times": {"this_property": ["Our DFT code, r²SCAN single point with Bader charges (10 atoms, 648 k-points): 19 s on 16 vCPUs (AMD EPYC)."]}}